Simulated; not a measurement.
{"step": "SiBr3Cl* → SiBr2Cl* + Br*", "face": "Mo₃Si(110)", "about": "Part of a network of reactions for the thermal atomic layer deposition of Mo3Si on itself. The slab was cut from the crystal at rev-vdW-DF2's lattice (a = 4.891 Å), and is 6.7 Å thick, with its lowest 44% of atoms held and Si outermost. In rev-vdW-DF2 it had the lowest surface energy of 15 endings of 5 low-index faces that aren't polar, each in its smallest cell, at chemical potentials midway between those of the film's equilibria with its two neighbouring solids. In rev-vdW-DF2's tests of this slab with Cl, CO and an adatom, a finer k-mesh than the energies' moved an energy of adsorption by up to 0.008 eV (0.5%), a wider cell (where the site was the same) by 0.005 eV (0.3%), and more held layers by 0.05 eV (3.1%), where the percentages are of those energies' mean size.", "method": "Plane-wave PAW DFT in our DFT code. rev-vdW-DF2 made the structures and vibrations, from starts that learned potentials proposed, and r²SCAN+rVV10, optB88-vdW and RPBE are single points on those structures. optB88-vdW is close kin to rev-vdW-DF2, so their agreement shows little, and RPBE has no dispersion, so it binds large fragments too weakly. A star marks what is adsorbed. Each fragment is alone in its cell on a clean face, where a film that grows is crowded and rough. Energies are electronic, with no zero-point energy unless they say so. The slab is Mo48Si24, with its lowest 32 atoms held, in a cell of 1.35 nm² by 25 Å, with a dipole correction. Its k-mesh is 2×2 shifted for structures and 3×3 shifted for energies, which are extrapolated from a Gaussian smearing of 0.2 eV. Each energy had a search for lower electronic states. rev-vdW-DF2's also tested for a magnet, and the other methods have spin only where it found one. Wavenumbers are with the slab held still, so by the reduced mass the stretch of a bond to one of its atoms is too low, by up to about half where that atom is much the lighter. Reactants and products are each at their lowest found, and apart, from runs that aren't among those timed here. For a metal complex that any cycle doses, a whole silane, H2, O2, O3 and N2O, that is only among the forms in which it lands from the gas. Free molecules and solids were relaxed in rev-vdW-DF2 too, in cells and meshes of their own, and each method has one cutoff for them and the slab. Atoms count as bonded within 1.22 times the sum of their covalent radii plus 0.1 Å, and hollows of different stacking aren't told apart.", "search": "The learned potential PET-MAD began 18 scans and 40 guesses with the bonds half made, and refined the lowest, which it also tried at 24 other places. Another learned potential climbed from 32 copies of the lowest tops. DFT tried 2 of the lowest paths, and a lower one may exist. Moves between sites and conformers are taken to be faster than the step. One calculator jumped between all these structures, which is the likely cause of any warning on its trajectory's energy.", "known_errors": ["Against 15 barriers of small molecules on Ru, Rh, Ir and NiAl, derived from measurements (three are those of functionals that match molecular beams, one of them RPBE), the mean absolute error was 0.41 eV (46% of the mean size) in rev-vdW-DF2, 0.50 (55%) in r²SCAN+rVV10, 0.35 (39%) in optB88-vdW and 0.16 (18%) in RPBE. On average rev-vdW-DF2 put the 7 from the gas 0.56 eV (77%) too low, the 5 splittings on the surface 0.29 eV (31%) too low and the 3 recombinations 0.28 eV (22%) too high. In rev-vdW-DF2, 29 differences between them of over 0.2 eV (0.87 on average) were 58% off, and 86% had the right sign. So rev-vdW-DF2 missed our pass mark (0.2 eV and 25%, with differences under 50% off and 85% right in sign). RPBE met it. Trends between faces are barely tested. No measured case had a halogen, a precursor or a large ligand, or was on Mo or a silicide.", "A random 162 steps were searched again on PET-MAD alone, about three times as hard and from another seed. In rev-vdW-DF2 its top was over 0.1 eV lower (about 14% of a typical barrier) in 24, and that much higher in 11. Only 10 of the lower ones were converged saddles that lead to the products, and those were at most 0.5 eV lower.", "As a test of the program alone, VASP made r²SCAN+rVV10 single points on the same structures for 1099 steps of smaller fragments without spin. Its barriers differed from our DFT code's by a mean 0.004 eV (0.6% of their mean size), and by at most 0.03."], "outcome": "The top is a saddle that was converged on DFT's forces, with a negative curvature along its mode. DFT relaxations from its two sides gave the structures before and after it. Those could stop at 0.05 eV/Å, so either may be a shelf and no true minimum. It's the highest point of a path of several stages, not all of which DFT followed. The reactants are still whole on both sides of this saddle, so it only changes how they're bound. A further search went on from there towards the products, and its top lies 1.00 eV lower in rev-vdW-DF2.", "top_above_the_reactants_eV": {"rev-vdW-DF2": 0.09, "r²SCAN+rVV10": 0.2, "optB88-vdW": 0.11, "RPBE": 0.21, "range": "0.12 eV, 79% of their mean size (0.11 eV without RPBE)"}, "top_above_the_free_molecule_eV": {"rev-vdW-DF2": -0.55, "r²SCAN+rVV10": -0.46, "optB88-vdW": -0.6, "RPBE": 0.63, "range": "1.23 eV, 220% of their mean size (0.14 eV without RPBE)", "signs": "differ, but only by RPBE's"}, "reaction_energy_eV": {"rev-vdW-DF2": -1.58, "r²SCAN+rVV10": -1.43, "optB88-vdW": -1.53, "RPBE": -1.3, "range": "0.28 eV, 19% of their mean size (0.15 eV without RPBE)", "signs": "agree"}, "rates": {"about": "By transition-state theory, at kT/h over the highest in free energy of the top and the two sides, with no tunnelling, diffusion or count of equivalent paths. Where two fragments meet, a constant is per site, and is to be multiplied by both coverages. The adsorbate's atoms vibrate harmonically on a rigid slab, with imaginary modes and those under 50 cm⁻¹ raised to that, which understates the entropy of what is loosely bound.", "°C": [200, 300, 400], "forward": {"rev-vdW-DF2_zero_point_change_to_the_top_eV": -0.02, "rev-vdW-DF2_prefactor_over_the_top_at_300_°C_per_s": "2.8e+12", "log10_rate_constant_per_s": {"rev-vdW-DF2": [11.7, 11.8, 12.0], "r²SCAN+rVV10": [10.5, 10.9, 11.1], "optB88-vdW": [11.5, 11.7, 11.8], "RPBE": [10.4, 10.7, 11.0], "range": [1.3, 1.1, 1.0], "range_without_RPBE": [1.2, 0.9, 0.9]}}, "backward": {"rev-vdW-DF2_zero_point_change_to_the_top_eV": 0.01, "rev-vdW-DF2_prefactor_over_the_top_at_300_°C_per_s": "1.8e+12", "log10_rate_constant_per_s": {"rev-vdW-DF2": [-5.6, -2.5, -0.3], "r²SCAN+rVV10": [-5.1, -2.1, 0.1], "optB88-vdW": [-5.2, -2.2, 0.0], "RPBE": [-3.9, -1.1, 0.9], "range": [1.7, 1.4, 1.2], "range_without_RPBE": [0.5, 0.4, 0.4]}}, "from_the_gas": {"about": "Of an ideal gas that is trapped at every collision, and then either leaves or takes this step, on 15 sites a nm².", "collisions_per_site_and_s_at_10_Pa": [4600.0, 4200.0, 3900.0], "log10_chance_per_collision": {"rev-vdW-DF2": [-0.1, -0.3, -0.6], "r²SCAN+rVV10": [-0.3, -0.8, -1.2], "optB88-vdW": [0.0, -0.1, -0.3], "RPBE": [-11.7, -10.3, -9.3], "range": [11.7, 10.2, 9.0], "range_without_RPBE": [0.3, 0.7, 0.9]}}}, "in_rev-vdW-DF2": {"apart": {"SiBr3Cl*": "Br to 1 Mo (×2)", "Br*": "Br to 1 Mo and 1 Si", "SiBr2Cl*": "Si to 1 Mo and 1 Si; Br to 1 Mo (×2)"}, "along_the_path": {"before": {"eV_against_the_top_on_the_structures_mesh": -0.08, "parting_Si2–Br5_Å": 2.26, "bonded": "Br to 1 Mo (×2)"}, "top": {"eV_against_the_top_on_the_structures_mesh": 0.0, "parting_Si2–Br5_Å": 2.35, "bonded": "Br to 1 Mo (×2)"}, "after": {"eV_against_the_top_on_the_structures_mesh": -1.32, "parting_Si2–Br5_Å": 2.55, "bonded": "Si to 1 Si; Br to 1 Mo (×3)"}}, "at_the_top": {"bonds_to_the_slab_Å": {"Br3–Mo(s)": [2.88], "Br5–Mo(s)": [2.74]}, "own_bonds_Å": {"Cl1–Si2": 2.07, "Si2–Br3": 2.3, "Si2–Br4": 2.25, "Si2–Br5": 2.35}, "bader_charge_e": -0.22, "bader_charges_e": {"Cl1": -0.71, "Si2": 2.17, "Br3": -0.57, "Br4": -0.59, "Br5": -0.51}, "work_function_eV": {"clean": 4.7, "with_it": 4.67}, "d_band_centre_of_the_bonded_atoms_when_clean_eV": -0.28, "largest_move_of_a_slab_atom_Å": 0.1, "wavenumbers_cm-1": "68i 21 35 43 52 64 78 87 113 139 143 174 368 417 498", "structure_Å": "Cl1 0.00 0.00 5.04; Si2 0.61 -0.03 3.06; Br3 -0.16 -2.09 2.37; Br4 2.85 0.08 3.20; Br5 -0.72 1.70 2.19; Mo(s) 0.01 -1.80 -0.50; Mo(s) -0.83 1.25 -0.51"}}, "notes": ["SiBr3Cl* is taken as it lands from the gas, with no full bond from its Si to the slab. A form with one may be much lower, and may be the one in which it lands on another face.", "In RPBE the reactant lies above the free molecule at this structure, so that method's rates here mean little."], "run_times": ["a search for a fragment's poses with the learned potential PET-MAD (77 atoms): 599 s on 16 vCPUs (AMD EPYC).", "a search for a step's saddles with the learned potential PET-MAD, 2 runs (77 atoms): 553 to 2,366 s each on 16 vCPUs (AMD EPYC, Intel Xeon).", "rev-vdW-DF2 search for a saddle and its ends in our DFT code, with the learned potential PET-MAD choosing the steps, 3 runs (77 atoms): 591 to 1,062 s each on 16 vCPUs (AMD EPYC).", "rev-vdW-DF2 relaxation of a slab in our DFT code (72 atoms): 31 s on 16 vCPUs (AMD EPYC).", "rev-vdW-DF2 single point on a slab in our DFT code, with a search for lower electronic states, 3 runs (72 to 77 atoms): 15 to 380 s each on 16 vCPUs (AMD EPYC).", "r²SCAN+rVV10 single point on a slab in our DFT code, with a search for lower electronic states, 2 runs (72 to 77 atoms): 108 to 223 s each on 16 vCPUs (AMD EPYC).", "optB88-vdW single point on a slab in our DFT code, with a search for lower electronic states, 2 runs (72 to 77 atoms): 43 to 74 s each on 16 vCPUs (AMD EPYC).", "RPBE single point on a slab in our DFT code, with a search for lower electronic states, 2 runs (72 to 77 atoms): 35 to 62 s each on 16 vCPUs (AMD EPYC).", "searches for saddles and their ends with a learned potential, and not DFT (77 atoms): 25 s on one shared H100.", "rev-vdW-DF2 force constants of an adsorbate by finite differences in our DFT code (77 atoms): 634 s on 16 vCPUs (AMD EPYC)."]}